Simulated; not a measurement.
{"formula": "Ac2NiCoO6", "space_group": "R-3", "property": "electric field gradients and quadrupole couplings", "method": {"name": "r²SCAN+U (U = 2.4 eV on Ni and 2.3 eV on Co)", "program": "our DFT code", "known_error": "In our tests on 74 crystals, none a known magnet or with a U, 83 quadrupole couplings lay typically 10% from the measured ones, but small ones can be far off, and in four salts with nearly degenerate d orbitals Fe's Mössbauer splittings were mostly 1.6 to 3 times too large."}, "notes": ["The gradients are for atoms at rest. Vzz is the tensor's principal value of largest size. A coupling is the size of eQVzz/h, for the isotope's tabulated quadrupole moment Q (Stone, IAEA, INDC(NDS)-0833, 2021).", "The gradient at Ni is less sure than the known error says. In our repeats of gradients over 0.3 × 10²¹ V/m² that passed our other checks, our DFT code's and VASP's sizes differed by over a quarter at 17 of 48 sites of Ni and 12 of 44 of Ir, against 4% of all others.", "We haven't compared a gradient at Ac with measurement, so the known error doesn't cover it.", "The gradients are those of the magnetic state, whose order, uneven filling of the orbitals or slight distortion can give a site a gradient or an asymmetry that the structure's symmetry forbids. Where it makes a site's atoms differ, the largest is given. An NQR line leaves out the hyperfine field of that order, which would split it.", "The values leave out spin–orbit coupling.", "The remaining notes are on the crystal's structure and ground state.", "In our tests on oxides, the gap in r²SCAN with a U missed measured ones by 0.5 eV on average, and was about as often too wide as too narrow.", "r²SCAN+U can choose the wrong magnetic order, or give one to a crystal that really has none."], "caution": "The crystal's structure or ground state is in some doubt; see the notes after the results.", "values": {"sites": {"Ni": {"Vzz_1e21_V_per_m2": 0.31, "asymmetry": 0.0, "isotope": "61Ni", "quadrupole_coupling_size_MHz": 1.2, "highest_NQR_line_MHz": 0.598}, "Co": {"Vzz_1e21_V_per_m2": 12.0, "asymmetry": 0.0, "Vzz_axis": "along c", "isotope": "59Co", "quadrupole_coupling_size_MHz": 122, "highest_NQR_line_MHz": 26.1}, "Ac": {"Vzz_1e21_V_per_m2": 3.49, "asymmetry": 0.0}, "O": {"Vzz_1e21_V_per_m2": 11.1, "asymmetry": 0.12, "isotope": "17O", "quadrupole_coupling_size_MHz": 6.86, "highest_NQR_line_MHz": 2.05}}}, "structure": {"cell": {"a": 5.539, "c": 13.524}, "sites": [["Ni", "3a", 0, 0, 0], ["Co", "3b", 0, 0, 0.5], ["Ac", "6c", 0, 0, 0.25], ["O", "18f", 0.0088, 0.4856, 0.2483]], "relaxed_in": "r²SCAN+U (U = 2.4 eV on Ni and 2.3 eV on Co)", "starting_structure": "a guess, made by putting other elements into another crystal's structure, and relaxing or resizing it with learned potentials"}, "ground_state": {"method": "r²SCAN+U", "program": "our DFT code", "energy_above_hull_meV_per_atom": 0, "magnetic_order": "ferromagnetic"}, "notes_on_the_results": {"notes": ["By Löwdin's projections, Co's d orbitals hold 7.07 electrons, and dxy + dx²−y² − (dxz + dyz)/2 − dz² is +0.41, with z along the axis of Vzz. These counts move charge from anions to cations, so they compare only between sites with like neighbours, and to about 0.03 electron. A positive imbalance makes Vzz more positive, but uneven p orbitals, which aren't counted, often outweigh it.", "The remaining notes are on the crystal's structure and ground state.", "The electrons with a U may settle in several states, and this is the lowest that a search found in this cell."]}, "run_times": {"this_property": ["Our DFT code, r²SCAN+U single point with electric field gradients (10 atoms, 8×8×8 k-mesh, spin-polarised): 31 s on 16 vCPUs (Intel Xeon).", "Our DFT code, r²SCAN+U single point (10 atoms, 8×8×8 k-mesh, spin-polarised): 32 s on 16 vCPUs (Intel Xeon).", "Together these used 17 vCPU-minutes."]}}